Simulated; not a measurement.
{"step": "SiBr(CH3)2* → Si(CH3)2* + Br*", "face": "W(110)", "about": "Part of a network of reactions for the thermal atomic layer deposition of W on itself. The slab was cut from the crystal at rev-vdW-DF2's lattice (a = 3.172 Å), and is 6.7 Å thick, with its lowest 50% of atoms held. In rev-vdW-DF2's tests of this slab with Cl, CO and an adatom, a finer k-mesh than the energies' moved an energy of adsorption by up to 0.04 eV (2.1%), a wider cell (where the site was the same) by 0.010 eV (0.5%), and more held layers by 0.02 eV (0.8%), where the percentages are of those energies' mean size.", "method": "Plane-wave PAW DFT in our DFT code. rev-vdW-DF2 made the structures and vibrations, from starts that learned potentials proposed, and r²SCAN+rVV10, optB88-vdW and RPBE are single points on those structures. optB88-vdW is close kin to rev-vdW-DF2, so their agreement shows little, and RPBE has no dispersion, so it binds large fragments too weakly. A star marks what is adsorbed. Each fragment is alone in its cell on a clean face, where a film that grows is crowded and rough. Energies are electronic, with no zero-point energy unless they say so. The slab is W64, with its lowest 32 atoms held, in a cell of 1.14 nm² by 27.5 Å, with a dipole correction. Its k-mesh is 3×3 for structures and 3×3 for energies, which are extrapolated from a Gaussian smearing of 0.2 eV. Each energy had a search for lower electronic states. rev-vdW-DF2's also tested for a magnet, and the other methods have spin only where it found one. Wavenumbers are with the slab held still, so by the reduced mass the stretch of a bond to one of its atoms is too low, by up to about half where that atom is much the lighter. Reactants and products are each at their lowest found, and apart, from runs that aren't among those timed here. Atoms count as bonded within 1.22 times the sum of their covalent radii plus 0.1 Å, and hollows of different stacking aren't told apart.", "search": "The learned potential PET-MAD began 18 scans and 40 guesses with the bonds half made, and refined the lowest, which it also tried at 24 other places. Another learned potential climbed from 32 copies of the lowest tops. DFT tried 4 of the lowest paths, and a lower one may exist. Moves between sites and conformers are taken to be faster than the step. One calculator jumped between all these structures, which is the likely cause of any warning on its trajectory's energy.", "known_errors": ["Against 15 barriers of small molecules on Ru, Rh, Ir and NiAl, derived from measurements (three are those of functionals that match molecular beams, one of them RPBE), the mean absolute error was 0.41 eV (46% of the mean size) in rev-vdW-DF2, 0.50 (55%) in r²SCAN+rVV10, 0.35 (39%) in optB88-vdW and 0.16 (18%) in RPBE. On average rev-vdW-DF2 put the 7 from the gas 0.56 eV (77%) too low, the 5 splittings on the surface 0.29 eV (31%) too low and the 3 recombinations 0.28 eV (22%) too high. In rev-vdW-DF2, 29 differences between them of over 0.2 eV (0.87 on average) were 58% off, and 86% had the right sign. So rev-vdW-DF2 missed our pass mark (0.2 eV and 25%, with differences under 50% off and 85% right in sign). RPBE met it. Trends between faces are barely tested. No measured case had a halogen, a precursor or a large ligand, or was on Mo or a silicide.", "A random 162 steps were searched again on PET-MAD alone, about three times as hard and from another seed. In rev-vdW-DF2 its top was over 0.1 eV lower (about 14% of a typical barrier) in 24, and that much higher in 11. Only 10 of the lower ones were converged saddles that lead to the products, and those were at most 0.5 eV lower.", "As a test of the program alone, VASP made r²SCAN+rVV10 single points on the same structures for 1099 steps of smaller fragments without spin. Its barriers differed from our DFT code's by a mean 0.004 eV (0.6% of their mean size), and by at most 0.03."], "outcome": "The top is a saddle that was converged on DFT's forces, with a negative curvature along its mode. DFT relaxations from its two sides gave the structures before and after it. Those could stop at 0.05 eV/Å, so either may be a shelf and no true minimum.", "top_above_the_reactants_eV": {"rev-vdW-DF2": 0.03, "r²SCAN+rVV10": 0.01, "optB88-vdW": 0.07, "RPBE": 0.1, "range": "0.09 eV, of values near zero (0.06 eV without RPBE)"}, "reaction_energy_eV": {"rev-vdW-DF2": -3.06, "r²SCAN+rVV10": -3.49, "optB88-vdW": -2.88, "RPBE": -3.06, "range": "0.61 eV, 20% of their mean size (0.61 eV without RPBE)", "signs": "agree"}, "rates": {"about": "By transition-state theory, at kT/h over the highest in free energy of the top and the two sides, with no tunnelling, diffusion or count of equivalent paths. Where two fragments meet, a constant is per site, and is to be multiplied by both coverages. The adsorbate's atoms vibrate harmonically on a rigid slab, with imaginary modes and those under 50 cm⁻¹ raised to that, which understates the entropy of what is loosely bound.", "°C": [200, 300, 400], "forward": {"rev-vdW-DF2_zero_point_change_to_the_top_eV": -0.01, "rev-vdW-DF2_prefactor_over_the_top_at_300_°C_per_s": "9.1e+11", "log10_rate_constant_per_s": {"rev-vdW-DF2": [11.8, 11.8, 11.8], "r²SCAN+rVV10": [11.9, 11.9, 11.9], "optB88-vdW": [11.4, 11.5, 11.6], "RPBE": [11.0, 11.2, 11.3], "range": [0.9, 0.7, 0.6], "range_without_RPBE": [0.5, 0.4, 0.3]}}, "backward": {"rev-vdW-DF2_zero_point_change_to_the_top_eV": -0.08, "rev-vdW-DF2_prefactor_over_the_top_at_300_°C_per_s": "2.3e+13", "log10_rate_constant_per_s": {"rev-vdW-DF2": [-18.7, -13.1, -9.1], "r²SCAN+rVV10": [-23.1, -16.7, -12.2], "optB88-vdW": [-17.1, -11.8, -8.0], "RPBE": [-19.4, -13.7, -9.6], "range": [6.0, 4.9, 4.2], "range_without_RPBE": [6.0, 4.9, 4.2]}}}, "in_rev-vdW-DF2": {"apart": {"SiBr(CH3)2*": "Br to 3 W", "Br*": "Br to 3 W", "Si(CH3)2*": "Si to 4 W; C to 1 W"}, "along_the_path": {"before": {"eV_against_the_top_on_the_structures_mesh": -0.03, "parting_Si5–Br10_Å": 2.7, "bonded": "Br to 3 W"}, "top": {"eV_against_the_top_on_the_structures_mesh": 0.0, "parting_Si5–Br10_Å": 2.98, "bonded": "Br to 3 W"}, "after": {"eV_against_the_top_on_the_structures_mesh": -3.0, "parting_Si5–Br10_Å": 3.83, "bonded": "Si to 4 W; Br to 3 W"}}, "at_the_top": {"bonds_to_the_slab_Å": {"Br10–W(s)": [2.65, 2.76, 2.76]}, "own_bonds_Å": {"C1–Si5": 1.91, "Si5–C6": 1.91}, "bader_charge_e": -0.51, "bader_charges_e": {"C1": -0.72, "Si5": 1.42, "C6": -0.72, "Br10": -0.5}, "work_function_eV": {"clean": 5.02, "with_it": 4.5}, "d_band_centre_of_the_bonded_atoms_when_clean_eV": 0.0, "largest_move_of_a_slab_atom_Å": 0.06, "wavenumbers_cm-1": "76i 40 67 77 79 85 103 124 153 211 306 324 548 552 603 632 692 787 1147 1163 1339 1349 1372 1378 2566 2579 2901 2906 3016 3019", "structure_Å": "C1 0.00 0.00 3.15; H2 0.38 -0.53 2.23; H3 0.07 1.09 3.03; H4 0.73 -0.28 3.93; Si5 -1.72 -0.61 3.70; C6 -1.67 -2.43 3.15; H7 -1.04 -2.60 2.23; H8 -1.14 -3.01 3.94; H9 -2.67 -2.89 3.03; Br10 -3.79 0.88 2.14; W(s) -5.32 0.00 0.02; W(s) -2.50 -0.03 0.01; W(s) -3.47 2.62 0.02"}}, "run_times": ["a search for a fragment's poses with the learned potential PET-MAD (74 atoms): 875 s on 16 vCPUs (Intel Xeon).", "a search for a step's saddles with the learned potential PET-MAD (74 atoms): 1,185 s on 16 vCPUs (AMD EPYC).", "rev-vdW-DF2 search for a saddle and its ends in our DFT code, with the learned potential PET-MAD choosing the steps, 3 runs (74 atoms): 2,501 to 4,739 s each on 16 vCPUs (AMD EPYC, Intel Xeon).", "rev-vdW-DF2 relaxation of a slab in our DFT code (64 atoms): 78 s on 16 vCPUs (Intel Xeon).", "rev-vdW-DF2 single point on a slab in our DFT code, with a search for lower electronic states, 3 runs (64 to 74 atoms): 57 to 921 s each on 16 vCPUs (AMD EPYC, Intel Xeon).", "r²SCAN+rVV10 single point on a slab in our DFT code, with a search for lower electronic states, 2 runs (64 to 74 atoms): 232 to 560 s each on 16 vCPUs (Intel Xeon).", "optB88-vdW single point on a slab in our DFT code, with a search for lower electronic states, 2 runs (64 to 74 atoms): 48 to 204 s each on 16 vCPUs (AMD EPYC, Intel Xeon).", "RPBE single point on a slab in our DFT code, with a search for lower electronic states, 2 runs (64 to 74 atoms): 58 to 75 s each on 16 vCPUs (Intel Xeon).", "searches for saddles and their ends with a learned potential, and not DFT (74 atoms): 22 s on one shared H100.", "rev-vdW-DF2 relaxation of a held top in our DFT code, with the learned potential PET-MAD choosing the steps (74 atoms): 138 s on 16 vCPUs (AMD EPYC).", "rev-vdW-DF2 force constants of an adsorbate by finite differences in our DFT code, 2 runs (74 atoms): 1,298 to 1,590 s each on 16 vCPUs (Intel Xeon)."]}